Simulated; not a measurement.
{"formula": "C18H14Cl2N2Pd", "space_group": "C2/c", "property": "Bader charges", "method": {"name": "r²SCAN+rVV10, with Bader's analysis of the density", "program": "our DFT code", "known_error": "In our tests on over 100 crystals, our DFT code's and VASP's mean charges of an element differed by 0.01 e in the median, and by about 0.3 e at most, in perchlorates, where our DFT code's match a calculation with all the electrons."}, "notes": ["Sites are numbered by element in the order of the structure's list, and are given only where an element's atoms differ by 0.05 e or more.", "A Bader charge is not an oxidation state: in a salt it's usually smaller, and in an alloy it also counts how the atoms share the space.", "Our own script averages the atoms' charges, and gives any maximum of the density on a bond between two like atoms of a non-metal or metalloid to those atoms.", "The remaining notes are on the crystal's structure and ground state.", "In a crystal of molecules, the gap in r²SCAN+rVV10 was typically 35 to 45% narrower than by G₀W₀ in our tests."], "structure": {"cell": {"a": 16.123, "b": 6.798, "c": 15.808, "beta": 117.44}, "sites": [["N", "8f", 0.1091, 0.1848, 0.0337], ["H", "8f", 0.021, 0.3896, 0.9405], ["H", "8f", 0.0509, 0.5077, 0.713], ["H", "8f", 0.0818, 0.1712, 0.7855], ["H", "8f", 0.1426, 0.3571, 0.4779], ["H", "8f", 0.1591, 0.1541, 0.6238], ["H", "8f", 0.1791, 0.2563, 0.2581], ["H", "8f", 0.1915, 0.0643, 0.4], ["Pd", "4a", 0, 0, 0], ["C", "8f", 0.0925, 0.3605, 0.9931], ["C", "8f", 0.1206, 0.4629, 0.7646], ["C", "8f", 0.1371, 0.2791, 0.805], ["C", "8f", 0.1621, 0.5032, 0.015], ["C", "8f", 0.1942, 0.4008, 0.2908], ["C", "8f", 0.1978, 0.1359, 0.1001], ["C", "8f", 0.2163, 0.051, 0.6433], ["C", "8f", 0.228, 0.2256, 0.874], ["C", "8f", 0.2482, 0.04, 0.9186], ["Cl", "8f", 0.0102, 0.1096, 0.3668]], "relaxed_in": "r²SCAN+rVV10", "starting_structure": "a measured one from the Crystallography Open Database"}, "values": {"mean_charges_e": {"N": -1.26, "H": 0.09, "Pd": 0.73, "C": 0.09, "Cl": -0.56}, "charges_of_unlike_sites_e": {"C1": 0.55, "C2": -0.04, "C3": -0.03, "C4": -0.02, "C5": -0.03, "C6": 0.46, "C7": -0.03, "C8": 0.0, "C9": -0.03}, "mean_basin_volumes_Å3": {"N": 11.6, "H": 6.2, "Pd": 18.3, "C": 10.8, "Cl": 31.2}}, "ground_state": {"method": "r²SCAN+rVV10", "program": "our DFT code", "energy_above_hull_meV_per_atom": 204, "magnetic_order": "none"}, "run_times": {"this_property": ["Our DFT code, r²SCAN+rVV10 single point with Bader charges (74 atoms, 64 k-points): 53 s on 16 vCPUs (Intel Xeon)."]}}